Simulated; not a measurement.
{"formula": "Tm(OH)2Cl", "space_group": "P2_1/m", "property": "large polarons", "method": {"name": "r²SCAN+rVV10, by Fröhlich's model and Feynman's solution of it, from the band masses, the Born charges and the vibrations at Γ, with the response to a field in r²SCAN", "program": "our DFT code", "known_error": "In our tests on six simple semiconductors and halides, the electrons' coupling lay within 20% of the value that follows from measurements in five (listed by Devreese, arXiv:cond-mat/0004497) and was half of it in CuCl (whose measured phonon we took from memory), and holes, edges of d or f bands and compounds of Pb, Bi or Po weren't tested; none of those tests used our PAW files with 4f in the core."}, "notes": ["With 4f held in the core, the band edges are those of the other electrons, and the real crystal may have a 4f level between them.", "Masses are in electron masses, at the polar phonons' energy from each band edge, and α is the Fröhlich coupling. The model leaves out short-range forces, which can trap a carrier whatever its α.", "The remaining notes are on the crystal's structure and ground state.", "Tm is calculated as trivalent, with its 4f electrons held in the core, so their moment and levels are left out. Its PAW file is pslibrary's, regenerated with an added f projector that was set by agreement with VASP.", "Tm's empty 4f level may really lie below the conduction band, and narrow the gap.", "The gap in r²SCAN+rVV10 is usually too narrow, unless a real 4f level lies inside it."], "structure": {"cell": {"a": 6.102, "b": 3.512, "c": 6.523, "beta": 105.54}, "sites": [["Tm", "2e", 0.2183, 0.25, 0.3917], ["O", "2e", 0.0454, 0.25, 0.6603], ["O", "2e", 0.6048, 0.25, 0.408], ["H", "2e", 0.1375, 0.25, 0.8066], ["H", "2e", 0.6255, 0.25, 0.2658], ["Cl", "2e", 0.7281, 0.25, 0.9256]], "relaxed_in": "r²SCAN+rVV10", "starting_structure": "a measured one from the Crystallography Open Database"}, "values": {"electron_frohlich_coupling": 3.38, "electron_polaron_binding_meV": 170, "electron_polaron_mass_m_e": 2.2, "hole_frohlich_coupling": 4.4, "hole_polaron_binding_meV": 225, "hole_polaron_mass_m_e": null, "mean_longitudinal_polar_phonon_meV": 48}, "ground_state": {"method": "r²SCAN+rVV10", "program": "our DFT code", "energy_above_hull_meV_per_atom": 0, "magnetic_order_without_4f_moments": "none"}, "notes_on_the_results": {"notes": ["ε∞ is 3.31 and ε₀ is 9.29, and 1/ε∞ − 1/ε₀, as a mean over directions, is 0.193. The longitudinal polar modes that screen most lie between 19 and 99 meV. One mean stands for them only roughly.", "Electrons, at Γ: the conductivity mass is 0.99, and α uses ⟨√m⟩² = 1.0. Summed over the polar modes, α is 3.38, and with a mean phonon of 48 meV the length √(ħ/2mω) is 8.9 Å. The polaron is bound by 170 meV, and its mass is 2.2.", "Holes, at Γ: the conductivity mass is 1.4, and α uses ⟨√m⟩² = 1.7. Summed over the polar modes, α is 4.40, and with a mean phonon of 48 meV the length √(ħ/2mω) is 6.9 Å. The polaron is bound by 225 meV, and its mass is 6.1. With the band's anisotropy, the coupling adds to the polaron's mass, to first order, as α = 5.97 would in a round band. By direction and band, the masses run from about 0.48 to 3.9 or more, so one mass stands for them only roughly. The polaron's mass counts as no value, since at so strong a coupling it rises steeply with any error in α, and the carrier may trap itself.", "Each band within 0.12 eV of an edge is calculated out to 0.4 Å⁻¹ from it, and interpolated smoothly between the calculated directions. The conductivity mass is from the carriers' mean squared speed in those bands, by Boltzmann's weights. Their kT is set to two fifths of the phonons' energy, so that a parabolic band's current would be carried at that energy.", "For the coupling and the range of masses, a band is taken as a parabola in each direction, which understates α and the polaron's mass where it flattens further out. Where it doesn't reach the phonons' energy, the parabola is fitted where it comes nearest to that, and is rough. In the coupling, a split-off band counts by its Boltzmann factor at 300 K, or is left out if it's over 0.04 eV away and flat in some direction. A polaron's mass is the conductivity mass times the factor that Feynman's whole solution gives for the ellipsoid that best fits its band."]}, "run_times": {"this_property": ["Our DFT code, r²SCAN+rVV10 finite-difference Γ-point phonons with their ground state (12 atoms, 72 k-points): 5.2 min on 16 vCPUs (AMD EPYC).", "Our DFT code, r²SCAN DFPT permittivity and Born charges with their ground state (12 atoms, 72 k-points, 288-point k-mesh for the field's response in a reduced basis, 576-point k-mesh for the sum of the electric susceptibility): 53 s on 16 vCPUs (AMD EPYC).", "Our DFT code, r²SCAN+rVV10 single point with band energies (12 atoms, 72 k-points, bands at 105 k-points): 6 s on 16 vCPUs (AMD EPYC).", "Together these used 98 vCPU-minutes."]}}